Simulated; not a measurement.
{"formula": "K2CaThSe4", "space_group": "P2/m", "property": "effective masses", "method": {"name": "r²SCAN+rVV10 without spin–orbit coupling or phonons, as the bare bands' conductivity masses, averaged over each edge's carriers at 300 K", "program": "The DFT code and BoltzTraP2 26.3.1", "known_error": "We have no test on the bands of thorium, whose masses depend strongly on the functional."}, "notes": ["A carrier's mass is the harmonic mean over directions.", "The distance to the next band is the least at one k-point, among the states within 0.1 eV of the edge.", "In reality an actinide's 5f bands are much changed by spin–orbit coupling and by correlation, which are left out, so the figures for any edge that is made of them are only a rough guide.", "The remaining notes are on the crystal's structure and ground state.", "The gap in r²SCAN+rVV10 is typically 20 to 30% too narrow, by our tests."], "structure": {"cell": {"a": 7.404, "b": 4.333, "c": 7.939, "beta": 108.2}, "sites": [["K", "1a", 0, 0, 0], ["K", "1e", 0.5, 0.5, 0], ["Ca", "1f", 0, 0.5, 0.5], ["Th", "1g", 0.5, 0, 0.5], ["Se", "2m", 0.2453, 0, 0.7101], ["Se", "2n", 0.2681, 0.5, 0.2871]], "relaxed_in": "r²SCAN+rVV10", "starting_structure": "a calculated one from the Alexandria database"}, "values": {"electron_mass_mₑ": 0.82, "electron_masses_by_direction_mₑ": {"along b": 0.54, "along [101]": 0.66, "at 4° from [10−1]": 3.9}, "electron_density_of_states_mass_mₑ": 1.0, "effective_density_of_conduction_states_at_300_K_per_cm3": 2.6e+19, "conduction_bottom_at": "Γ", "distance_to_the_next_conduction_band_eV": 0.83, "hole_mass_mₑ": 1.5, "hole_masses_by_direction_mₑ": {"along b": 1.1, "at 16° from the normal to the bc plane": 1.2, "at 16° from c": 4.4}, "hole_density_of_states_mass_mₑ": 2.5, "effective_density_of_valence_states_at_300_K_per_cm3": 1e+20, "valence_top_at": "Γ", "distance_to_the_next_valence_band_eV": 0.01}, "ground_state": {"method": "r²SCAN+rVV10", "program": "dft", "energy_above_hull_meV_per_atom": 8, "magnetic_order": "none"}, "run_times": {"this_property": ["r²SCAN+rVV10 single point with band energies, 5 runs (8 atoms, 36 k-points): from 10 s (bands at 72 k-points) to 18 s (bands at 320 k-points) on 16 vCPUs (Intel Xeon), summing to 67 s.", "BoltzTraP2, band interpolation and Boltzmann transport (8 atoms, 6 bands, 585 irreducible k-points): 6 s on 4 vCPUs (Intel Xeon).", "Together these used 18 vCPU-minutes."]}}